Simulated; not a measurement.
{"formula": "NaTl2NpTe4", "space_group": "P2/m", "property": "relaxed structure and formation energy", "method": {"name": "r²SCAN+rVV10", "program": "dft", "known_error": "On compounds of Pa to Cm in our tests, with or without rVV10, it missed over 50 measured formation enthalpies by 0.07 to 0.08 eV per atom and 147 volumes by 2.2% on average."}, "notes": ["A learned potential took the relaxation's first steps, and DFT finished it. No distortion of lower symmetry was looked for, except any that an order of spins or orbitals brings, so the crystal may be unstable against one.", "The hull is built from a list of measured and predicted phases of these elements, in the same method. Most of those were relaxed by a learned potential and then loosely by DFT, which in a few left the potential's cell as it was.", "In our tests the cohesive energies of Th to Cm missed by up to 1 eV per atom.", "Without spin–orbit coupling, which lowers free atoms of Tl, Pb, Bi and Po, the cohesive energy is too high.", "The states at the Fermi level are averaged over about 0.1 eV.", "A label such as Tl1 counts that element's sites, in the structure's order.", "The formation energy is relative to bcc Na, hcp Tl, α-Np and trigonal Te.", "Our list of phases has no other structure of this formula, so none was compared.", "A partly filled 5f shell has several states in r²SCAN, and a calculation can end in one that is up to 0.1 eV per atom above the lowest, with another gap and another ranking of the magnetic orders. In our tests, r²SCAN's volumes for metals with moments on uranium, plutonium or americium ran from 6% too small to 15% too large.", "The moments on neptunium are the spins alone, without the orbital moment, which opposes the spin and is usually as large or larger. The real moments on neptunium, and their order, may be quite different, and in many such metals they vanish.", "Neptunium has no stable isotope, so this crystal is radioactive.", "Spin–orbit coupling, which is left out, splits the 5f bands of neptunium, and DFT can miss strong correlation in them, so the real states at the Fermi level may be quite different.", "r²SCAN+rVV10 can give a metal moments that are too large, or that the real one lacks, and can choose the wrong order."], "structure": {"cell": {"a": 7.957, "b": 4.405, "c": 8.058, "beta": 107.87}, "sites": [["Na", "1a", 0, 0, 0], ["Tl", "1f", 0, 0.5, 0.5], ["Tl", "1g", 0.5, 0, 0.5], ["Np", "1e", 0.5, 0.5, 0], ["Te", "2m", 0.2682, 0, 0.7734], ["Te", "2n", 0.271, 0.5, 0.2467]], "relaxed_in": "r²SCAN+rVV10", "before_relaxation": {"source": "a calculated one from the Alexandria database", "space_group": "P2/m", "cell": {"a": 7.858, "b": 4.494, "c": 8.326, "beta": 107.49}, "sites": [["Na", "1a", 0, 0, 0], ["Tl", "1f", 0, 0.5, 0.5], ["Tl", "1g", 0.5, 0, 0.5], ["Np", "1e", 0.5, 0.5, 0], ["Te", "2m", 0.2793, 0, 0.786], ["Te", "2n", 0.2666, 0.5, 0.2205]]}}, "values": {"formation_energy_eV_per_atom": -0.728, "energy_above_hull_meV_per_atom": 86, "cohesive_energy_eV_per_atom": 3.32, "band_gap_eV": 0.0, "states_at_fermi_level_per_eV_per_atom": 0.39, "unenhanced_sommerfeld_coefficient_mJ_per_K2_per_mol_of_atoms": 0.91, "density_g_per_cm3": 7.28, "volume_Å3_per_atom": 33.6, "magnetic_order": "antiferromagnetic", "kind_of_order_is_decided_in_this_method": true, "net_moment_μB_per_formula_unit": 0.0, "dimensions_of_bonding": 3, "is_polar": false, "nearest_neighbours_Å": {"Np–Te": 3.08, "Tl–Te": 3.17, "Na–Te": 3.21}, "neighbours": {"Na": "6 Te (2 at 3.21 and 4 at 3.29 Å) [NaTe₆ octahedron, angles 84 to 96°]", "Tl1": "6 Te (4 at 3.37 and 2 at 3.39 Å) [TlTe₆ octahedron, angles 82 to 98°]", "Tl2": "6 Te (4 at 3.17 and 2 at 3.28 Å) [TlTe₆ octahedron, angles 84 to 96°]", "Np": "6 Te (2 at 3.08 and 4 at 3.09 Å) [NpTe₆ octahedron]", "Te1": "2 Np at 3.09 Å, 1 Na at 3.21 Å and 3 Tl (1 at 3.28 and 2 at 3.37 Å)", "Te2": "1 Np at 3.08 Å, 3 Tl (2 at 3.17 and 1 at 3.39 Å) and 2 Na at 3.29 Å"}, "lowest_mixture_of_other_formulas": [{"formula": "Tl5Te3", "space_group": "I4/mcm", "share_of_atoms": 0.4, "formation_energy_eV_per_atom": -0.338, "structure_is_from": "the Materials Project"}, {"formula": "NpTe3", "space_group": "Cmcm", "share_of_atoms": 0.267, "formation_energy_eV_per_atom": -0.961, "structure_is_from": "the Materials Project"}, {"formula": "NaNpTe2", "space_group": "R-3m", "share_of_atoms": 0.233, "formation_energy_eV_per_atom": -1.338, "structure_is_from": "Alexandria"}, {"formula": "Na2Te", "space_group": "Fm-3m", "share_of_atoms": 0.1, "formation_energy_eV_per_atom": -1.104, "structure_is_from": "the Materials Project"}], "energy_above_that_mixture_meV_per_atom": 86}, "notes_on_the_results": {"notes": ["Through its 6 Te, Na shares edges with 2 Na, 6 Tl and 4 Np, and corners with 6 Tl. Through its 6 Te, Tl1 shares edges with 4 Na, 6 Tl and 2 Np, and corners with 6 Np. Through its 6 Te, Tl2 shares edges with 2 Na, 6 Tl and 4 Np, and corners with 6 Na. Through its 6 Te, Np shares edges with 4 Na, 6 Tl and 2 Np, and corners with 6 Tl.", "A further run with spin–orbit coupling isn't counted, since we couldn't show that it has the same state of the electrons.", "The electrons can settle in several states here, whose bands differ. The runs for the bands were checked against the state that gives the energy, by their energy and their gap on its k-mesh.", "A further start on the same structure and k-points, with the DFT code's light search for a lower state, ended at the same energy. That search tries few states, and is no full test of this one's stability, so there may be a lower one, with other bands."]}, "run_times": {"relaxation_and_ground_state": ["The learned potential PET-OMat, first guess at the structure, which DFT may not use (8 atoms): 6 s on 4 vCPUs (AMD EPYC).", "r²SCAN+rVV10 single point (8 atoms, 32 k-points, spin-polarised): 2.5 min on 4 vCPUs (Intel Xeon).", "r²SCAN+rVV10 single point, 14 runs (spin-polarised, light settings): from 30 s to 1.7 min (both of those: 16 atoms, 105 k-points) on 16 vCPUs, summing to 14 min.", "r²SCAN+rVV10 relaxation, 4 runs (spin-polarised): from 3.8 min (8 atoms, 336 k-points, 8 steps) to 15 min (8 atoms, 140 k-points, 18 steps) on 16 vCPUs, summing to 33 min.", "r²SCAN+rVV10 single point with band energies, 3 runs (16 atoms, 180 k-points, bands at 141 k-points, spin-polarised): 4.7 to 12 min each on 16 vCPUs (Intel Xeon), summing to 26 min.", "r²SCAN+rVV10 single point with density of states (16 atoms, 40 k-points, 320-point k-mesh for the density of states, spin-polarised): 60 s on 16 vCPUs (AMD EPYC).", "r²SCAN+rVV10+SOC single point with density of states (16 atoms, 40 k-points, 320-point k-mesh for the density of states): 9.7 min on 16 vCPUs (AMD EPYC).", "r²SCAN+rVV10 single point with a light search for a lower state (16 atoms, 180 k-points, spin-polarised): 6.0 min on 16 vCPUs (Intel Xeon).", "Together these used 24 vCPU-hours."]}}